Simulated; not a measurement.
{"formula": "MoRu3", "space_group": "Pmmn", "property": "surface energy and work function", "of": {"face": "(0 0 1)", "termination": "2 Ru, with MoRu at 0.80 Å beneath it as cut"}, "method": {"name": "r²SCAN on a slab", "program": "dft", "known_error": "In our r²SCAN tests, work functions were 0.2 eV too low on average and up to 0.7 (37 faces of 16 crystals), and five elements' mean surface energies within 21% of measurement; compounds' are untested."}, "notes": ["The surface stress is rough: in our test on one face of a metal, it went from 0.8 to 1.9 N/m with the mesh and the thickness.", "The cut breaks 33.9 Ru–Ru (2.67 to 2.72 Å) and 16.9 Mo–Ru (2.75 Å) bonds per nm², for the two new faces together.", "The slab is bare and stoichiometric. A learned potential (PET-OMat) chose its cut and starting positions, from which r²SCAN relaxed it. A reconstruction may have been missed, and no other thickness was tried."], "caution": "The crystal's structure or ground state is in some doubt; see the notes after the results.", "values": {"surface_energy_J_per_m2": 2.7, "work_function_eV": 4.68, "tensile_surface_stress_averaged_over_directions_N_per_m": 3.0, "outer_atoms_move_out_from_slab_middle_A": {"Ru": -0.1}}, "structure": {"origin_choice": 2, "cell": {"a": 4.322, "b": 5.464, "c": 4.737}, "sites": [["Mo", "2a", 0.25, 0.25, 0.1625], ["Ru", "2b", 0.25, 0.75, 0.1688], ["Ru", "4e", 0.25, 0.5008, 0.666]], "relaxed_in": "r²SCAN", "starting_structure": "a calculated one from the Alexandria database", "slab": {"atoms": 24, "thickness_A": 14.2, "surface_cell": {"a": 4.32, "b": 5.46, "gamma": 90.0}}}, "ground_state": {"method": "r²SCAN", "program": "dft", "energy_above_hull_meV_per_atom": 15, "magnetic_order": "none"}, "notes_on_the_results": {"notes": ["The remaining notes are on the crystal's structure and ground state.", "The crystal lies 15 meV per atom above another structure of this formula, one from the Materials Project in space group P6_3/mmc."]}, "run_times": {"this_property": ["The learned potential PET-OMat, first guess at the structure, which DFT may not use (8 atoms): 9 s on 4 vCPUs (AMD EPYC).", "The learned potential PET-OMat, screening and relaxations of candidate slabs, 3 runs (at most 112 atoms): from 25 s (1 face) to 1.7 min (12 faces) on 16 vCPUs, summing to 3.0 min.", "r²SCAN relaxation in a fixed cell, 4 runs (cell with vacuum): from 18 s (24 atoms, 63 k-points, 4 steps) to 54 s (48 atoms, 36 k-points, 7 steps) on 16 vCPUs (AMD EPYC), summing to 2.2 min.", "r²SCAN single point, 8 runs: from 9 s (8 atoms, 1,820 k-points) to 63 s (48 atoms, 78 k-points, cell with vacuum) on 16 vCPUs (AMD EPYC), summing to 3.6 min.", "Together these used 2.4 vCPU-hours.", "These runs were for 4 cuts of its faces together."]}}